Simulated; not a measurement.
{"formula": "La2AgZn4Ga3", "space_group": "P-4m2", "property": "plasma frequency and Fermi velocity", "method": {"name": "r²SCAN", "program": "The DFT code and BoltzTraP2 26.3.1", "known_error": "In our tests on 28 metals, its plasma frequencies missed the measured ones by 13% in the median and were mostly too high, most of all in the magnets Fe and FeSn, at 1.7 and 2.6 times the measured."}, "notes": ["BoltzTraP2 interpolated the bands from 252 irreducible k-points. The sums over the Fermi surface are at 300 K, without spin–orbit coupling. The plasma frequency is Drude's, unscreened. All electrons are taken to have one mean free path λ, which isn't calculated. Correlations that make electrons heavier are left out."], "values": {"plasma_frequency_eV": 4.5, "rms_fermi_velocity_1e5_m_per_s": 6.64, "resistivity_times_mean_free_path_1e-16_ohm_m2": 16.8, "lowest_plasma_frequency_eV": 4.15, "highest_plasma_frequency_eV": 4.66, "resistivity_times_mean_free_path_along_best_axis_1e-16_ohm_m2": 14.9, "resistivity_times_mean_free_path_along_worst_axis_1e-16_ohm_m2": 22.7}, "structure": {"cell": {"a": 4.335, "c": 10.551}, "sites": [["La", "2g", 0, 0.5, 0.2563], ["Ag", "1a", 0, 0, 0], ["Zn", "1c", 0.5, 0.5, 0.5], ["Zn", "1d", 0, 0, 0.5], ["Zn", "2g", 0, 0.5, 0.8662], ["Ga", "1b", 0.5, 0.5, 0], ["Ga", "2g", 0, 0.5, 0.6319]], "relaxed_in": "r²SCAN", "starting_structure": "a calculated one from the Alexandria database"}, "ground_state": {"method": "r²SCAN", "program": "dft", "energy_above_hull_meV_per_atom": 18, "magnetic_order": "none"}, "notes_on_the_results": {"notes": ["The plasma frequency is 4.66 eV in the ab plane and 4.15 along c, with a root mean square of 4.50. On their own k-mesh, these sums have 0.35 states per eV and atom at the Fermi level.", "The resistivity times λ is 14.9 × 10⁻¹⁶ Ω m² in the ab plane and 22.7 along c, with a harmonic mean of 16.8."]}, "run_times": {"this_property": ["r²SCAN single point with band energies (10 atoms, 256 k-points, bands at 50 k-points): 24 s on 4 vCPUs (AMD EPYC).", "r²SCAN single point with band energies, 4 runs (10 atoms, 256 k-points): from 13 s (bands at 115 k-points) to 33 s (bands at 320 k-points) on 16 vCPUs (AMD EPYC), summing to 97 s.", "BoltzTraP2, band interpolation and Boltzmann transport, 3 runs (10 atoms, 5 bands): from 6 s (50 irreducible k-points) to 7 s (252 irreducible k-points) on 4 vCPUs (AMD EPYC), summing to 20 s.", "Together these used 29 vCPU-minutes."]}}